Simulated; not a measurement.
{"formula": "Zr5In3", "space_group": "Fmmm", "property": "Bader charges", "method": {"name": "r²SCAN, with Bader's analysis of the density", "program": "our DFT code", "known_error": "In our tests on over 100 crystals, our DFT code's and VASP's mean charges of an element differed by 0.01 e in the median, and by about 0.3 e at most, in perchlorates, where our DFT code's match a calculation with all the electrons."}, "notes": ["Sites are numbered by element in the order of the structure's list, and are given only where an element's atoms differ by 0.05 e or more.", "A Bader charge is not an oxidation state: in a salt it's usually smaller, and in an alloy it also counts how the atoms share the space.", "Our own script averages the atoms' charges, and gives any maximum of the density on a bond between two like atoms of a non-metal or metalloid to those atoms.", "Electrons between the atoms, as in an electride, count as an atom's unless the density has a maximum there."], "caution": "The crystal's structure or ground state is in some doubt; see the notes after the results.", "structure": {"cell": {"a": 6.558, "b": 8.284, "c": 13.163}, "sites": [["Zr", "4a", 0, 0, 0], ["Zr", "16j", 0.25, 0.25, 0.1248], ["In", "4b", 0, 0, 0.5], ["In", "8i", 0, 0, 0.2442]], "relaxed_in": "r²SCAN", "starting_structure": "a calculated one from the Alexandria database"}, "values": {"mean_charges_e": {"Zr": 0.66, "In": -1.09}, "charges_of_unlike_sites_e": {"Zr1": 0.3, "Zr2": 0.74}, "mean_basin_volumes_Å3": {"Zr": 19.7, "In": 26.8}}, "ground_state": {"method": "r²SCAN", "program": "our DFT code", "energy_above_hull_meV_per_atom": 66, "magnetic_order": "antiferromagnetic", "kind_of_order_is_decided_in_this_method": false}, "notes_on_the_results": {"notes": ["The remaining notes are on the crystal's structure and ground state.", "The crystal lies 66 meV per atom above another structure of this formula, one built by analogy with a form of Zr₅Al₃, in space group I4/mcm.", "The magnetic order is undecided, since the lowest states are too close to rank with confidence. DFT often gives a metal weak moments that the real one lacks, so this one's may not be real."]}, "run_times": {"this_property": ["Our DFT code, r²SCAN single point with Bader charges (16 atoms, 256 k-points, spin-polarised): 5.7 min on 16 vCPUs (Intel Xeon)."]}}